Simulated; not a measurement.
{"formula": "Al2Se2S", "space_group": "Imm2", "property": "effective masses", "method": {"name": "r²SCAN+rVV10 without spin–orbit coupling or phonons, as the bare bands' conductivity masses, averaged over each edge's carriers at 300 K", "program": "The DFT code and BoltzTraP2 26.3.1", "known_error": "In our tests against HSE06 with spin–orbit coupling, r²SCAN's mean masses were 8% off for the electrons of 12 semiconductors and 13% off for the holes of nine, which were mostly too light."}, "notes": ["A carrier's mass is the harmonic mean over directions.", "The distance to the next band is the least at one k-point, among the states within 0.1 eV of the edge.", "Coordinates of k are in the reciprocal axes of the conventional cell.", "The remaining notes are on the crystal's structure and ground state.", "The gap in r²SCAN+rVV10 is typically 20 to 30% too narrow, by our tests."], "values": {"electron_mass_mₑ": 0.39, "electron_masses_by_direction_mₑ": {"along a": 0.24, "along b": 0.47, "along c": 0.69}, "electron_density_of_states_mass_mₑ": 0.43, "effective_density_of_conduction_states_at_300_K_per_cm3": 7.1e+18, "conduction_bottom_at": "zone-boundary point k = (0, 1, 0)", "distance_to_the_next_conduction_band_eV": 0.87, "hole_mass_mₑ": 1.2, "hole_masses_by_direction_mₑ": {"along a": 0.51, "along c": 3.3, "along b": 5.1}, "hole_density_of_states_mass_mₑ": 2.0, "effective_density_of_valence_states_at_300_K_per_cm3": 6.9e+19, "valence_top_at": "zone-boundary point k = (0, 1, 0)", "distance_to_the_next_valence_band_eV": 0.68}, "structure": {"cell": {"a": 3.814, "b": 11.353, "c": 5.498}, "sites": [["Al", "4d", 0, 0.1558, 0], ["Se", "4d", 0, 0.3386, 0.2267], ["S", "2a", 0, 0, 0.2333]], "relaxed_in": "r²SCAN+rVV10", "starting_structure": "a calculated one, made by putting other elements into a structure from the Materials Project or the Crystallography Open Database and relaxing it with the learned potential PET-OMat"}, "ground_state": {"method": "r²SCAN+rVV10", "program": "dft", "energy_above_hull_meV_per_atom": 19, "magnetic_order": "none"}, "run_times": {"this_property": ["r²SCAN+rVV10 single point with band energies, 4 runs (5 atoms, 72 k-points): from 11 s (bands at 77 k-points) to 27 s (bands at 248 k-points) on 4 vCPUs (AMD EPYC), summing to 77 s.", "r²SCAN+rVV10 single point with band energies, 2 runs (5 atoms, 72 k-points, bands at 320 k-points): 8 to 10 s each on 16 vCPUs (AMD EPYC).", "BoltzTraP2, band interpolation and Boltzmann transport (5 atoms, 2 bands, 629 irreducible k-points): 26 s on 4 vCPUs (Intel Xeon).", "Together these used 12 vCPU-minutes."]}}